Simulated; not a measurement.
{"formula": "ScCoC", "space_group": "C2/m", "property": "plasma frequency and Fermi velocity", "method": {"name": "r²SCAN", "program": "The DFT code and BoltzTraP2 26.3.1", "known_error": "In our tests on 28 metals, its plasma frequencies missed the measured ones by 13% in the median and were mostly too high, most of all in the magnets Fe and FeSn, at 1.7 and 2.6 times the measured."}, "notes": ["BoltzTraP2 interpolated the bands from 852 irreducible k-points. The sums over the Fermi surface are at 300 K, without spin–orbit coupling. The plasma frequency is Drude's, unscreened. All electrons are taken to have one mean free path λ, which isn't calculated. Correlations that make electrons heavier are left out.", "The remaining notes are on the crystal's structure and ground state.", "r²SCAN puts the magnetic metals Cr, Fe and Co too low in energy beside many of their compounds, so one that has been made can seem unstable, most of all where that element is among its competing phases."], "caution": "The crystal's structure or ground state is in some doubt; see the notes after the results.", "values": {"plasma_frequency_eV": 3.35, "rms_fermi_velocity_1e5_m_per_s": 3.82, "resistivity_times_mean_free_path_1e-16_ohm_m2": 17.0, "lowest_plasma_frequency_eV": 2.27, "highest_plasma_frequency_eV": 4.43, "resistivity_times_mean_free_path_along_best_axis_1e-16_ohm_m2": 10.1, "resistivity_times_mean_free_path_along_worst_axis_1e-16_ohm_m2": 36.8}, "structure": {"cell": {"a": 8.646, "b": 3.218, "c": 5.425, "beta": 106.39}, "sites": [["Sc", "4i", 0.1075, 0, 0.3217], ["Co", "4i", 0.3457, 0, 0.1138], ["C", "4i", 0.2145, 0, 0.7601]], "relaxed_in": "r²SCAN", "starting_structure": "a calculated one from the Alexandria database"}, "ground_state": {"method": "r²SCAN", "program": "dft", "energy_above_hull_meV_per_atom": 114, "magnetic_order": "none"}, "notes_on_the_results": {"notes": ["The plasma frequency is 4.43 eV along b, 2.98 along a and 2.27 normal to the ab plane, with a root mean square of 3.35. On their own k-mesh, these sums have 0.36 states per eV and atom at the Fermi level.", "The resistivity times λ is 10.1 × 10⁻¹⁶ Ω m² along b, 20.1 at 3° from a and 36.8 at 3° from the normal to the ab plane, with a harmonic mean of 17.0.", "The remaining notes are on the crystal's structure and ground state.", "Another structure of this formula, one built by analogy with a form of LuCoC, in space group P4_2/mmc, lies 72 meV per atom below the crystal."]}, "run_times": {"this_property": ["r²SCAN single point with band energies (6 atoms, 672 k-points, bands at 264 k-points): 14 s on 4 vCPUs (AMD EPYC).", "r²SCAN single point with band energies, 2 runs (6 atoms, 672 k-points): 8 s (bands at 852 k-points) and 9 s (bands at 320 k-points) on 16 vCPUs (Intel Xeon).", "BoltzTraP2, band interpolation and Boltzmann transport, 2 runs (6 atoms, 4 bands): 2 s (264 irreducible k-points) and 4 s (852 irreducible k-points) on 4 vCPUs (AMD EPYC).", "Together these used 5.9 vCPU-minutes."]}}